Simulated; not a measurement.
{"material": "amorphous InGaZnO₄", "defect": "interstitial F", "method": "These results are calculated by density functional theory, in the hybrid HSE06 unless a key names another functional. The film is modelled by 6 periodic cells, with no surface, which were chosen from 8 for a low energy and a wide gap. First the learned potential PET-MAD-S 1.6 quenched them from the melt at about 60 K/ps, with springs to keep hot anions from pairing. r²SCAN then aged each by keeping whichever of over 100 local disturbances lowered it, and r²SCAN+rVV10 relaxed it to zero stress. Plain r²SCAN then relaxed its atoms once more. Each site is a random hollow of a cell. The film only relaxes about the defect, and isn't melted or annealed with it, so an impurity that was there during growth may be bonded otherwise. The search can move the defect by a bond or more, and to another place at each charge. Our plane-wave PAW DFT code relaxed each charge at fixed volume and spin, first in r²SCAN (500 eV) from distorted starts and from the neighbouring charges' structures, and then in HSE06 (450 eV) from the best of those, at the k-point (¼, ¼, ¼), with Γ too for the band edges. Spin–orbit coupling and zero-point motion are left out. Charged cells have Kumagai and Oba's correction, and vertical levels that of Gake et al., both in our own code, with the film's dielectric constants from perturbation theory in r²SCAN, at Γ in one to three of its cells.", "known_error": "In our tests, mostly on vacancies, H and main-group guests in oxides and nitrides, a site's thermodynamic level in HSE06 moved by 0.05 eV in VASP at the same structures (root mean square), by 0.2 in a cell four times as large, and by 0.2 with 60% more starts, which moved a mean of six sites by 0.1. Most hardly moved, and a few by 1 eV or more. Those starts moved HSE06's vertical levels by 0.4 eV, and formation energies in both HSE06 and r²SCAN by 0.2, apart from two sites in Si₃N₄. Where we compared them, HSE06's gaps of such cells lay from about 1.5 eV under measured ones (SiO₂ and AlN) to about 1 over (Nb₂O₅), so whether a level near an edge is in a real film's gap isn't settled.", "check_against_measurements": "In HSE06, eleven vertical levels in amorphous oxides were 0.9 eV from measured absorption, photoemission and detrapping energies (root mean square), which misses our bar of 0.6, though an absorption also has the attraction that these leave out. The error in a change was 1.2 eV, against 2.1 for predicting none. HSE06's thermodynamic levels in two silicate glasses failed against redox potentials in melts: under 80% of pairs were in order, and changes were worse than predicting none. A melt compensates each charge and these cells don't, and the errors follow the defect's charge, by about 1 eV for each unit.", "definitions": "A level is the Fermi level at which two relaxed charges are equal in energy, whatever barrier lies between them. A vertical level keeps the atoms of its first charge, and has no attraction between electron and hole. Each method's edges are its own highest filled and lowest empty levels of the same cell with nothing added. They can be tail states, and they and the film's own traps can lie on the miscoordinated atoms that a fast quench leaves. U is the level at which a charge gains an electron less that at which it loses one. It is given only at sites where every carrier is on or beside the defect, so its mean needn't be the difference of the mean levels. A carrier counts as spread if under about half of it lies in a sphere of 15 atoms' volume. So small a cell can't hold a shallow, hydrogen-like state. A state with no unpaired electron is spin-restricted. Each method has its own state of each charge, which is the lowest that it found, except that one with a spread carrier has to be 0.7 eV lower to count, and one with a carrier trapped elsewhere 0.5 eV. Charges that weren't tried can be lower, as the film itself can trap further carriers. A bond is any contact within 0.45 Å of the covalent radii's sum that no third atom bridges at over 80°. Formation energies have the Fermi level at the method's own valence edge, and exchange atoms with F₂ molecules. They leave out what the glass itself gained, where undoing the defect shows a gain. An atom's spin or share is that in its Voronoi cell.", "charges_tried": ["0", "−1"], "site": "2 of 6", "place_angstrom": [4.49, 1.46, 3.94], "the_host_cells_atoms_by_number_of_bonds_in_r2scan": {"Ga": {"4": 6, "5": 8, "6": 1}, "In": {"5": 10, "6": 5}, "O": {"3": 24, "4": 36}, "Zn": {"4": 9, "5": 6}}, "structure_before_relaxing_made_from_the_r2scan_host": {"lattice_angstrom": [[10.762, 0.066, 0.097], [0.063, 10.805, 0.177], [0.095, 0.18, 10.939]], "positions_angstrom": {"Ga1": [2.59, 1.94, 9.95], "Ga2": [9.46, 5.18, 1.3], "Ga3": [8.39, 5.13, 3.94], "Ga4": [1.26, 4.55, 8.1], "Ga5": [6.29, 9.72, 11.12], "Ga6": [4.01, 0.73, 1.12], "Ga7": [6.74, 2.55, 2.58], "Ga8": [10.68, 6.8, 5.81], "Ga9": [8.2, 8.57, 4.91], "Ga10": [0.87, 7.82, 10.65], "Ga11": [3.27, 10.95, 4.59], "Ga12": [10.82, 9.31, 8.26], "Ga13": [5.03, 8.96, 6.16], "Ga14": [10.84, 10.17, 5.41], "Ga15": [7.65, 3.0, 7.92], "In16": [9.28, 6.02, 9.02], "In17": [0.11, 2.49, 3.29], "In18": [4.53, 4.32, 8.61], "In19": [1.58, 4.73, 0.12], "In20": [3.79, 6.86, 1.08], "In21": [5.02, 1.25, 7.4], "In22": [2.47, 7.81, 7.76], "In23": [6.45, 4.66, 0.59], "In24": [7.12, 6.26, 6.6], "In25": [5.58, 7.35, 9.18], "In26": [9.94, 1.98, 0.24], "In27": [10.5, 1.49, 8.12], "In28": [7.66, 9.73, 8.04], "In29": [9.11, 10.71, 2.88], "In30": [1.54, -0.77, 1.87], "O31": [0.79, 1.58, 9.8], "O32": [6.65, 2.2, 6.33], "O33": [8.01, 4.81, 7.81], "O34": [10.56, 5.55, 7.14], "O35": [3.7, 5.92, 4.23], "O36": [1.93, 3.27, 3.97], "O37": [2.5, 5.78, 7.56], "O38": [8.74, 2.41, 9.47], "O39": [5.19, 3.3, 3.35], "O40": [0.21, 6.23, 1.0], "O41": [3.24, 0.99, 2.78], "O42": [0.17, 4.73, 9.59], "O43": [0.91, 6.65, 4.17], "O44": [9.47, 10.35, 9.03], "O45": [1.7, 10.01, 4.28], "O46": [2.45, 6.85, 10.43], "O47": [6.78, 5.02, 4.88], "O48": [5.78, 6.3, 1.88], "O49": [5.98, 2.78, 8.81], "O50": [10.55, 3.63, 1.44], "O51": [3.52, 1.16, 5.84], "O52": [9.92, 0.97, 4.46], "O53": [4.34, 8.73, 8.19], "O54": [4.11, 3.74, 6.53], "O55": [4.89, 8.53, 10.82], "O56": [5.25, 6.01, 7.52], "O57": [10.02, 9.07, 4.0], "O58": [6.51, 7.97, 5.59], "O59": [0.98, 3.03, 7.03], "O60": [4.65, 9.75, 4.46], "O61": [8.87, 6.41, 2.65], "O62": [7.66, 8.47, 0.38], "O63": [3.41, 2.37, 0.53], "O64": [7.3, 1.08, 3.52], "O65": [8.87, 6.82, 5.34], "O66": [8.54, 0.46, 0.73], "O67": [9.07, 2.29, 6.86], "O68": [7.85, 4.05, 2.41], "O69": [2.81, 10.54, 0.41], "O70": [7.53, 7.61, 8.38], "O71": [5.66, 10.69, 1.51], "O72": [9.84, 4.11, 4.41], "O73": [6.04, 10.35, 6.89], "O74": [6.3, 2.59, 0.79], "O75": [10.92, 0.94, 1.97], "O76": [0.5, 8.24, 6.59], "O77": [1.64, 9.1, 9.21], "O78": [10.29, 7.79, 9.43], "O79": [2.63, 3.78, 9.35], "O80": [3.59, 0.92, 8.82], "O81": [8.37, 5.52, 10.86], "O82": [0.57, 10.71, 7.01], "O83": [2.87, 4.91, 1.76], "O84": [3.44, 7.96, 5.93], "O85": [5.09, 5.59, 10.27], "O86": [6.61, 10.75, 9.64], "O87": [8.71, 9.92, 6.14], "O88": [10.83, 8.96, 1.07], "O89": [7.55, 9.1, 3.23], "O90": [2.63, 8.15, 2.28], "Zn91": [9.31, 9.74, 10.92], "Zn92": [3.38, 3.04, 2.48], "Zn93": [2.5, 2.79, 5.85], "Zn94": [7.36, 7.53, 2.01], "Zn95": [2.01, 5.19, 3.55], "Zn96": [7.1, 1.61, 10.35], "Zn97": [2.75, 7.88, 4.16], "Zn98": [6.07, 10.35, 3.41], "Zn99": [5.56, 3.35, 5.28], "Zn100": [5.35, 5.39, 3.52], "Zn101": [10.04, 3.86, 6.28], "Zn102": [10.63, 7.55, 2.73], "Zn103": [8.13, 1.13, 5.47], "Zn104": [3.49, 9.87, 9.66], "Zn105": [3.84, 5.79, 6.11], "F106": [4.49, 1.46, 3.94]}}, "gap_in_hse06_ev": 2.61, "gap_in_r2scan_ev": 1.39, "levels": [{"charges": "0/−1", "above_valence_edge_in_hse06_ev": 0.98, "below_conduction_edge_in_hse06_ev": 1.63, "above_valence_edge_in_r2scan_ev": 0.17, "notes_on_hse06": ["Here the spin changes on the atoms beside the F, and hardly on the F itself."]}], "vertical_levels": [{"from_charge": "0", "to_charge": "−1", "above_valence_edge_in_hse06_ev": 2.95, "below_conduction_edge_in_hse06_ev": -0.34, "notes_on_hse06": ["Here it lies within the conduction band."]}], "states_in_hse06": [{"charge": "0", "unpaired_electrons": 1, "carriers": "on or beside the defect", "lowest_of_the_charges_tried_at_fermi_levels": "below 0.98 eV", "formation_energy_in_hse06_ev": -0.48, "formation_energy_in_r2scan_ev": -0.93, "bonds_of_the_added_F": "Ga at 2.03, Zn at 2.13 Å", "atoms_with_most_spin": [{"atom": "O51", "spin": 0.82, "from_the_added_atom_angstrom": 2.3, "bonds": "Ga at 1.87, Zn at 1.99 Å"}], "unpaired_electrons_tried_in_either_method": [1], "starts": {"HSE06": 1, "r²SCAN": 14}, "largest_force_ev_per_angstrom": 0.036, "relaxed_positions_of_atoms_that_moved_over_0.15_angstrom": {"O41": [3.11, 0.93, 2.72], "O51": [2.7, 0.79, 6.03], "O54": [4.14, 3.37, 6.67], "F106": [4.62, 1.41, 4.96]}}, {"charge": "−1", "unpaired_electrons": 0, "lowest_of_the_charges_tried_at_fermi_levels": "above 0.98 eV", "formation_energy_in_hse06_ev": 0.5, "formation_energy_in_r2scan_ev": -0.76, "correction_included_in_hse06_ev": 0.05, "bonds_of_the_added_F": "Zn at 2.07, Ga at 2.10, Zn at 2.22 Å", "unpaired_electrons_tried_in_either_method": [0], "starts": {"HSE06": 2, "r²SCAN": 10}, "largest_force_ev_per_angstrom": 0.016, "relaxed_positions_of_atoms_that_moved_over_0.15_angstrom": {"In21": [4.89, 1.31, 7.25], "O39": [5.26, 3.47, 3.18], "O41": [3.06, 0.93, 2.71], "O51": [3.16, 0.95, 6.0], "O54": [4.14, 3.57, 6.5], "O60": [4.55, 9.56, 4.39], "O64": [7.52, 1.2, 3.45], "O73": [5.87, 10.32, 6.95], "O87": [8.56, 9.99, 6.18], "Zn97": [2.86, 7.99, 4.16], "Zn99": [5.58, 3.24, 5.15], "F106": [5.12, 1.23, 4.33]}}]}